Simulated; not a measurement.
{"fragment": "WCp2", "formula": "WC10H10", "abbreviations": {"Cp": "cyclopentadienyl, C5H5"}, "face": "W(110)", "about": "Part of a network of reactions for the thermal atomic layer deposition of W on itself. The slab was cut from the crystal at rev-vdW-DF2's lattice (a = 3.172 Å), and is 6.7 Å thick, with its lowest 50% of atoms held. In rev-vdW-DF2's tests of this slab with Cl, CO and an adatom, a finer k-mesh than the energies' moved an energy of adsorption by up to 0.04 eV (2.1%), a wider cell (where the site was the same) by 0.010 eV (0.5%), and more held layers by 0.02 eV (0.8%), where the percentages are of those energies' mean size.", "method": "Plane-wave PAW DFT. rev-vdW-DF2 made the structures and vibrations, from starts that learned potentials proposed, and r²SCAN+rVV10, optB88-vdW and RPBE are single points on those structures. optB88-vdW is close kin to rev-vdW-DF2, so their agreement shows little, and RPBE has no dispersion, so it binds large fragments too weakly. A star marks what is adsorbed. Each fragment is alone in its cell on a clean face, where a film that grows is crowded and rough. Energies are electronic, with no zero-point energy unless they say so. The slab is W100, with its lowest 50 atoms held, in a cell of 1.78 nm² by 25 Å, with a dipole correction. Its k-mesh is 2×2 shifted for structures and 3×3 shifted for energies, which are extrapolated from a Gaussian smearing of 0.2 eV. Each energy had a search for lower electronic states. rev-vdW-DF2's also tested for a magnet, and the other methods have spin only where it found one. Free molecules and solids were relaxed in rev-vdW-DF2 too, in cells and meshes of their own, and each method has one cutoff for them and the slab. Atoms count as bonded within 1.22 times the sum of their covalent radii plus 0.1 Å, and hollows of different stacking aren't told apart. Wavenumbers are with the slab held still, so by the reduced mass the stretch of a bond to one of its atoms is too low, by up to about half where that atom is much the lighter.", "search": "The learned potential PET-MAD relaxed 112 starts, which were made by docking it at random sites. It then tried 96 changes to the lowest. Another learned potential relaxed 144 more starts. DFT relaxed 3 of the proposed structures.", "known_errors": ["Against 9 binding energies of H, O and small molecules on Ru, Rh and Ir, derived from measurements, the mean absolute error was 0.33 eV (29% of the mean size) in rev-vdW-DF2, 0.49 (43%) in r²SCAN+rVV10, 0.33 (29%) in optB88-vdW and 0.29 (25%) in RPBE. In rev-vdW-DF2, all of them were too strong. RPBE's error is mostly that of NH₃ and two alkanes, which it binds too weakly or not at all. In rev-vdW-DF2, 7 differences between them of over 0.2 eV (0.61 on average) were 25% off, and 100% had the right sign. So rev-vdW-DF2 missed our pass mark (0.2 eV and 25%, with differences under 50% off and 85% right in sign). Trends between faces are barely tested. No measured case had a halogen, a precursor or a large ligand, or was on Mo or a compound.", "In all 26 whole reactions that were checked against tabulated enthalpies (of metal halides, carbonyls and RuO₄), all four methods put the way from the gaseous precursor to the film too far uphill, by a mean 1.6 to 1.9 eV a molecule (47% to 57% of the mean size). Their spread doesn't show this error, and how it's shared among the steps is unknown.", "A random 75 early fragments were searched again, about three times as hard and from another seed. In rev-vdW-DF2 that found a state over 0.1 eV lower (3% of a mean formation energy) in 6 of them, by at most 0.8 eV. The larger ones among them had had about 50 to 65 starts on PET-MAD, where later ones have 112."], "first_starts_that_became_something_else_on_PET-MAD": {"WH(cyclo[CCCHCHCH])(Cp)* + H*": 2, "W(cyclo[CCHCHCHCH])(Cp)* + H*": 1, "WH(cyclo[CCHCHCHCH])2* + H*": 1}, "formation_energy_eV": {"reaction": "W(solid) + 10 CH4(g) → WCp2* + 15 H2(g)", "rev-vdW-DF2": 8.27, "r²SCAN+rVV10": 9.27, "optB88-vdW": 8.48, "RPBE": 11.59, "range": "3.32 eV, 35% of their mean size (1.00 eV without RPBE)", "signs": "agree"}, "in_rev-vdW-DF2": {"bonded": "W to 4 W; C to 1 W (×4); C to 2 W; C to 3 W", "bonds_to_the_slab_Å": {"W1–W(s)": [2.59, 2.59, 2.74, 3.05], "C2–W(s)": [2.4], "C4–W(s)": [2.19], "C6–W(s)": [2.28, 2.43], "C8–W(s)": [2.49, 2.57, 2.58], "C10–W(s)": [2.17], "C14–W(s)": [2.65]}, "own_bonds_Å": {"W1–C4": 2.4, "C2–C4": 1.51, "C4–C6": 1.53, "C6–C8": 1.53, "C2–C10": 1.45, "C8–C10": 1.48, "W1–C12": 2.37, "W1–C14": 2.32, "C12–C14": 1.44, "W1–C16": 2.36, "C14–C16": 1.44, "W1–C18": 2.38, "C16–C18": 1.42, "W1–C20": 2.39, "C12–C20": 1.42, "C18–C20": 1.43}, "bader_charge_e": -1.22, "bader_charges_e": {"W1": 0.58, "C2": -0.25, "C4": -0.4, "C6": -0.35, "C8": -0.34, "C10": -0.21, "C12": -0.12, "C14": -0.25, "C16": -0.12, "C18": -0.14, "C20": -0.14}, "work_function_eV": {"clean": 5.04, "with_it": 4.06}, "d_band_centre_of_the_bonded_atoms_when_clean_eV": 0.01, "largest_move_of_a_slab_atom_Å": 0.16, "wavenumbers_cm-1": "63 71 92 103 106 116 148 190 219 251 272 300 313 322 427 450 545 561 572 664 672 693 764 771 777 781 802 812 828 832 860 882 891 924 928 943 953 977 995 997 1025 1043 1087 1088 1159 1163 1210 1231 1256 1318 1344 1385 1397 2706 2825 2935 2956 2989 3086 3125 3136 3147 3149", "poses_and_their_eV_above_it_on_the_structures_mesh": [["W to 4 W; C to 1 W (×4); C to 2 W; C to 3 W", 0.0], ["W to 4 W; C to 3 W; C to 1 W (×3); C to 2 W", 0.38], ["W to 4 W; C to 2 W (×2); C to 1 W (×4)", 0.38]], "structure_Å": "W1 0.00 0.00 2.01; C2 3.41 -0.41 2.10; H3 3.50 0.61 2.49; C4 2.09 -1.13 2.29; H5 1.66 -1.01 3.31; C6 2.42 -2.60 1.98; H7 1.86 -3.31 2.60; C8 3.95 -2.71 1.93; H9 4.44 -3.55 2.45; C10 4.50 -1.36 2.23; H11 5.40 -1.21 2.83; C12 -0.62 1.87 3.33; H13 -0.24 2.87 3.12; C14 -1.79 1.28 2.75; H15 -2.58 1.85 2.20; C16 -1.96 -0.03 3.32; H17 -2.78 -0.71 3.11; C18 -0.87 -0.25 4.21; H19 -0.70 -1.16 4.78; C20 -0.05 0.92 4.21; H21 0.86 1.06 4.79; W(s) -1.13 -1.26 0.04; W(s) -1.95 1.37 0.11; W(s) 1.62 -1.21 0.15; W(s) 0.78 1.48 0.03; W(s) 4.48 -1.14 0.07; W(s) 2.58 -3.77 0.03; W(s) 5.32 -3.78 0.03"}, "notes_on_the_results": {"doubts": ["It has a ring that lies on the slab, and holds its W by only one carbon, so it's well on the way to splitting."]}, "run_times": ["a search for a fragment's poses with the learned potential PET-MAD (121 atoms): 805 s on 16 vCPUs (AMD EPYC).", "relaxations with a learned potential, and not DFT (121 atoms): 34 s on one shared H100.", "rev-vdW-DF2 relaxation of a slab, 4 runs (100 to 121 atoms): 89 to 1,054 s each on 16 vCPUs (AMD EPYC, Intel Xeon).", "rev-vdW-DF2 single point on a slab, with a search for lower electronic states, 3 runs (100 to 121 atoms): 66 to 1,211 s each on 16 vCPUs (AMD EPYC, Intel Xeon).", "r²SCAN+rVV10 single point on a slab, with a search for lower electronic states, 2 runs (100 to 121 atoms): 286 to 385 s each on 16 vCPUs (AMD EPYC).", "optB88-vdW single point on a slab, with a search for lower electronic states, 2 runs (100 to 121 atoms): 130 to 354 s each on 16 vCPUs (AMD EPYC, Intel Xeon).", "RPBE single point on a slab, with a search for lower electronic states, 2 runs (100 to 121 atoms): 120 to 159 s each on 16 vCPUs (AMD EPYC, Intel Xeon).", "rev-vdW-DF2 force constants of an adsorbate by finite differences in the DFT code, 4 runs (121 atoms): 1,320 to 2,140 s each on 16 vCPUs (AMD EPYC, Intel Xeon)."]}